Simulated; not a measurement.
{"formula": "MnAs2", "space_group": "C2/m", "property": "plasma frequency and Fermi velocity", "method": {"name": "r²SCAN", "program": "The DFT code and BoltzTraP2 26.3.1", "known_error": "In our tests on 28 metals, its plasma frequencies missed the measured ones by 13% in the median and were mostly too high, most of all in the magnets Fe and FeSn, at 1.7 and 2.6 times the measured."}, "notes": ["BoltzTraP2 interpolated the bands from 2236 irreducible k-points. The sums over the Fermi surface are at 300 K, without spin–orbit coupling. The plasma frequency is Drude's, unscreened. All electrons are taken to have one mean free path λ, which isn't calculated. Correlations that make electrons heavier are left out.", "These are the figures of the magnetic order that is given, and can change much with that order.", "The remaining notes are on the crystal's structure and ground state.", "r²SCAN can give a metal moments that are too large, or that the real one lacks, and can choose the wrong order.", "r²SCAN's large moments on Mn made several metals' volumes over 5% too large in our tests."], "caution": "The crystal's structure or ground state is in some doubt; see the notes after the results.", "values": {"plasma_frequency_eV": 3.06, "rms_fermi_velocity_1e5_m_per_s": 4.26, "resistivity_times_mean_free_path_1e-16_ohm_m2": 24.3, "lowest_plasma_frequency_eV": 1.71, "highest_plasma_frequency_eV": 3.61, "resistivity_times_mean_free_path_along_best_axis_1e-16_ohm_m2": 15.9, "resistivity_times_mean_free_path_along_worst_axis_1e-16_ohm_m2": 64.5}, "structure": {"cell": {"a": 9.337, "b": 3.409, "c": 7.453, "beta": 120.87}, "sites": [["Mn", "4i", 0.1568, 0, 0.1947], ["As", "4i", 0.1508, 0, 0.5356], ["As", "4i", 0.4055, 0, 0.0987]], "relaxed_in": "r²SCAN", "starting_structure": "a calculated one from the Alexandria database"}, "ground_state": {"method": "r²SCAN", "program": "dft", "energy_above_hull_meV_per_atom": 209, "magnetic_order": "antiferromagnetic", "kind_of_order_is_decided_in_this_method": false}, "notes_on_the_results": {"notes": ["The plasma frequency is 3.61 eV along b, 3.48 at 5° from a and 1.71 at 5° from the normal to the ab plane, with a root mean square of 3.06. On their own k-mesh, these sums have 0.33 states per eV and atom at the Fermi level.", "The resistivity times λ is 15.9 × 10⁻¹⁶ Ω m² along b, 22.2 at 6° from a and 64.5 at 6° from the normal to the ab plane, with a harmonic mean of 24.3.", "The remaining notes are on the crystal's structure and ground state.", "Another structure of this formula, one built by analogy with a form of FeAs₂, in space group Pnnm, lies 188 meV per atom below the crystal.", "The magnetic order is undecided, since the lowest states are too close to rank with confidence.", "Against the structure on which the magnetic orders were first compared, the lowest one's relaxation strains the crystal by up to 1.7% and shifts atoms by up to 0.05 Å."]}, "run_times": {"this_property": ["r²SCAN single point with band energies, 11 runs (12 atoms, 576 k-points, spin-polarised): from 38 s (bands at 112 k-points) to 1.7 min (bands at 559 k-points) on 16 vCPUs (Intel Xeon), summing to 13 min.", "BoltzTraP2, band interpolation and Boltzmann transport, 4 runs (12 atoms, 16 bands): from 6 s (112 irreducible k-points) to 26 s (2,236 irreducible k-points) on 4 vCPUs (Intel Xeon), summing to 47 s.", "Together these used 3.5 vCPU-hours."]}}